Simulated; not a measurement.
{"formula": "Ti2Nb3Zn3", "space_group": "Pmmm", "property": "Bader charges", "method": {"name": "r²SCAN, with Bader's analysis of the density", "program": "our DFT code", "known_error": "In our tests on over 100 crystals, our DFT code's and VASP's mean charges of an element differed by 0.01 e in the median, and by about 0.3 e at most, in perchlorates, where our DFT code's match a calculation with all the electrons."}, "notes": ["Sites are numbered by element in the order of the structure's list, and are given only where an element's atoms differ by 0.05 e or more.", "A Bader charge is not an oxidation state: in a salt it's usually smaller, and in an alloy it also counts how the atoms share the space.", "Our own script averages the atoms' charges, and gives any maximum of the density on a bond between two like atoms of a non-metal or metalloid to those atoms.", "Electrons between the atoms, as in an electride, count as an atom's unless the density has a maximum there."], "caution": "The crystal's structure or ground state is in some doubt; see the notes after the results.", "values": {"mean_charges_e": {"Ti": 1.06, "Nb": 0.09, "Zn": -0.8}, "charges_of_unlike_sites_e": {"Nb1": 0.04, "Nb2": 0.11, "Zn1": -0.93, "Zn2": -0.79, "Zn3": -0.68}, "mean_basin_volumes_Å3": {"Ti": 11.5, "Nb": 18.3, "Zn": 17.0}}, "structure": {"cell": {"a": 3.871, "b": 4.11, "c": 8.111}, "sites": [["Ti", "2q", 0, 0, 0.2546], ["Nb", "1e", 0, 0.5, 0], ["Nb", "2t", 0.5, 0.5, 0.2573], ["Zn", "1b", 0.5, 0, 0], ["Zn", "1d", 0.5, 0, 0.5], ["Zn", "1g", 0, 0.5, 0.5]], "relaxed_in": "r²SCAN", "starting_structure": "a calculated one from the Alexandria database"}, "ground_state": {"method": "r²SCAN", "program": "our DFT code", "energy_above_hull_meV_per_atom": 61, "magnetic_order": "antiferromagnetic", "kind_of_order_is_decided_in_this_method": false}, "notes_on_the_results": {"notes": ["The remaining notes are on the crystal's structure and ground state.", "The magnetic order is undecided, since the lowest states are too close to rank with confidence. Only some starts reach its moments, and DFT often gives such a metal moments that the real one lacks, so this one's may not be real."]}, "run_times": {"this_property": ["Our DFT code, r²SCAN single point with Bader charges (16 atoms, 350 k-points, spin-polarised): 57 s on 16 vCPUs (AMD EPYC)."]}}